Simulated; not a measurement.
{"series": "Permittivity and gap: perovskite SrTiO₃ with 1 Mg for Ti and 2 M for Ti in 8 formula units, in the lowest arrangement found, stress-free", "what_changes": "M", "about": "These values are gathered from the members' own records, and the series may have further members that aren't given here. A pair of members is compared in the methods that have both. The methods disagree on it if two put it in opposite orders, each by more than any stated margin, and it's otherwise too close to tell if one is within that margin. Signs are counted likewise. A percentage is null where the mean size is within the margin. Agreement between methods doesn't show that they're right.", "quantities": [{"quantity": "1000 over the mean static permittivity", "methods_and_checks": ["DFT in VASP at 0 K, in small ordered cells, from structures that the learned potential PET-MAD proposed. Each functional has its own relaxations. A ferroelectric cell's permittivity is that of one frozen domain. So a dopant or strain that makes it more polar can lower it here, and yet raise it at room temperature, by bringing the Curie point nearer. No such permittivity has a check against measurements. Of the checks against measurements that bear on such cells, r²SCAN+rVV10 passed 2 and missed 3, as the members' records say. It missed the check of changes with doping and alloying. A doped cell is one arrangement in one shape of cell, either of which can decide the sign of a change. Undoped SrTiO₃ is slightly ferroelectric here in r²SCAN+rVV10 and PBEsol, but not in the LDA, so a change that undoes this can raise its permittivity. The real crystal isn't polar even when cold, because of its ions' quantum motion, which is left out here."]}, {"quantity": "the permittivity between fields of ±1 MV/cm along the most polarisable axis", "methods_and_checks": ["DFT in VASP at 0 K, in small ordered cells, from structures that the learned potential PET-MAD proposed. Each functional has its own relaxations. Of the checks against measurements that bear on such cells, r²SCAN+rVV10 passed none and missed 1, as the members' records say. A doped cell is one arrangement in one shape of cell, either of which can decide the sign of a change."]}, {"quantity": "the gap, in eV", "methods_and_checks": ["DFT in VASP at 0 K, in small ordered cells, from structures that the learned potential PET-MAD proposed. Each functional has its own relaxations, but for the hybrids and any G₀W₀, which are on the r²SCAN+rVV10 structures. Of the checks against measurements that bear on such cells, HSE06 passed 1 and missed none, as the members' records say. A doped cell is one arrangement in one shape of cell, either of which can decide the sign of a change."], "agreement": {"margin": 0.02, "all methods": {"on_each_pair's_order": {"agree": 1, "disagree": 0}}}}]}